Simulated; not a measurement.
{"material": "amorphous SiO₂/largely crystalline HfO₂ with an oxide layer of 50% La and 50% Na, at 10.9×10¹⁴ cations/cm²", "family": "thinner and thicker dipole layers between amorphous silica and largely crystalline hafnia", "design": {"dopant": "Na", "codopant": "La", "share": 50, "cations": 12}, "added_cations_1e14_per_cm2": {"La": 5.44, "Na": 5.44}, "method": "Learned potentials made this structure. NEP89 quenched the two films, and PET-MAD relaxed them, and then, with every mass set to 25 u, melted the middle of the stack at 5000 K, held it at 3200 K for 4.5 ps, cooled it to 1400 K in 9 ps and then to 100 K, and relaxed it. r²SCAN at 500 eV (PAW, Γ point, dipole correction) then relaxed it for up to 12 steps, towards 0.12 eV/Å. Atoms tagged 0 stayed where the potentials put them, and those tagged 2 moved as one body. The undoped stacks' and crystalline oxides' values were calculated beforehand in the DFT code, with the same PAW files. A threshold shift is the vacuum step of a blank, which is the same stack with a layer of HfO₂, less this stack's. The blank's layer has as many cations as this one. What HSE06 adds to the blank is taken from a blank with eight. No cell was tested for whether bonds still join the silica to the hafnia.", "check_against_measurements": "At this dose the method failed its check. With La, Al and Y, mean shifts from the blank were 0.37 V off, where predicting no shift gives 0.29, though the three came out in the measured order. From the stack with no layer, which wasn't the check's zero, they were 0.20 V off. The measured values were interpolated or scaled from other doses, and the other elements and quantities are unchecked at this one. Measured with La alone, in other stacks: −55 mV for each 10¹⁴/cm² (Suarez-Segovia et al., IEEE Electron Device Letters), and −0.35 V from a cap of unknown dose (Sato et al., VLSI Symposium 2008). No measured shift was compared for Na.", "limits": "There is no silicon channel, gate metal or fixed charge, and the layer was put at the interface by hand. The potentials have no explicit long-range electrostatics. PET-MAD's energies favour large dipoles more than r²SCAN's do, so it probably exaggerates differences between layers. The slab's free faces can set its gap. The melt's height is fixed by an assumed volume for each oxide, which the added thickness mostly repeats.", "note": "This is one small glass. Its step scatters from glass to glass by 0.6 to 1.2 V, depending on the layer, so only the mean of many is a prediction. A state's shares are as the DFT code divides it among the atoms, and another division would give other shares.", "zero_of_the_shifts": "The blank only adds HfO₂ to HfO₂, which should shift nothing, yet its vacuum step lies 0.41 ± 0.05 V from that of the stack with no layer, for an unknown cause. So the zero of these shifts is unsure by about that much, and those from the blank were mostly more negative than the measured ones.", "threshold_shift_of_all_cells_V": {"mean": -1.613, "standard_error": 0.081, "cells": 126, "mean_from_the_stack_with_no_layer": -1.198}, "r2SCAN": {"vacuum_step_hafnia_less_silica_eV": -0.659, "slab_gap_eV": 4.039, "highest_filled_state_shares": {"Si": 0.03, "O": 0.95, "Hf": 0.0, "La": 0.01, "Na": 0.01}, "lowest_empty_state_shares": {"Si": 0.01, "O": 0.44, "Hf": 0.49, "La": 0.04, "Na": 0.02}, "threshold_shift_V": -1.277, "largest_force_left_eV_per_angstrom": 0.115, "dopants": {"La": {"effective_coordination_number": 5.51, "oxygen_bond_angstrom": 2.422, "share_of_its_oxygens_on_Si": 0.52, "share_of_its_oxygens_on_Hf": 0.44}, "Na": {"effective_coordination_number": 3.72, "oxygen_bond_angstrom": 2.338, "share_of_its_oxygens_on_Si": 0.84, "share_of_its_oxygens_on_Hf": 0.16}}, "Si_O_Si_bridges": 41, "oxygens_on_one_Si": 14, "O_O_bonds": 0}, "structure_from_the_learned_potentials": {"cell_angstrom": [10.5, 10.5, 30.0], "elements": "Si O Si Si Si O O Si O O Si O O O O O Si O Si O O O O Si O Si Si O O O O Si O O O Si Si Si O O O Si Si Si Si O Si O O O O O O Si O O Si O O O O O O O O O Si O O Si O O Hf Hf O O O O Hf O Hf O O O O O O O Hf O O O O Hf Hf O O O Hf Hf O O Hf Hf O O O Hf O O O O O O O Hf Hf O Hf O O O O O O O O Hf O Hf O Hf Hf O O Hf O Hf O Hf O Hf Hf O La O O La O Na Na Na O O La O Na Na La O O O O Na La La O O", "tags": "000101000001100001110101011000110100001110110110101011000011010011101011212221211122111211212222122122212211221122212211112211121211211221221111111111111111111111111111", "positions_angstrom": [[4.517, 4.554, 6.168], [3.075, 4.313, 6.861], [4.161, 9.939, 6.185], [7.963, 5.4, 16.481], [8.043, 7.101, 6.25], [4.299, 0.509, 10.199], [4.951, 3.144, 5.511], [3.866, 0.668, 8.666], [1.1, 3.578, 8.528], [8.564, 9.489, 8.616], [5.426, 1.963, 6.528], [9.164, 0.164, 11.071], [8.704, 4.089, 12.929], [9.339, 2.092, 8.256], [1.422, 2.11, 6.42], [8.844, 5.83, 5.654], [1.598, 0.598, 7.001], [8.656, 8.197, 10.876], [5.203, 9.916, 11.009], [6.922, 4.24, 15.973], [9.036, 8.365, 6.312], [7.356, 4.339, 10.65], [6.899, 2.22, 7.094], [8.385, 7.075, 12.017], [2.257, 0.732, 8.479], [6.172, 5.399, 10.986], [8.261, 9.618, 10.214], [7.51, 6.721, 7.748], [4.508, 1.939, 7.882], [8.569, 0.456, 6.359], [6.664, 9.84, 10.315], [3.096, 7.796, 11.676], [5.689, 4.797, 7.274], [5.652, 1.654, 14.435], [2.621, 10.382, 5.965], [6.006, 6.187, 8.047], [9.541, 4.578, 6.369], [8.461, 1.982, 6.875], [6.817, 6.583, 11.913], [5.685, 6.056, 9.601], [1.75, 8.58, 11.455], [9.264, 9.726, 7.149], [3.306, 4.784, 11.796], [3.056, 6.374, 14.36], [1.624, 3.633, 6.975], [4.443, 8.488, 11.041], [9.338, 0.447, 12.726], [5.227, 0.574, 5.713], [7.354, 6.872, 16.218], [0.638, 4.596, 6.11], [2.588, 3.552, 11.221], [5.017, 7.252, 7.326], [9.726, 9.75, 13.717], [6.377, 0.412, 13.717], [9.304, 4.631, 8.003], [4.519, 5.859, 5.177], [5.155, 7.275, 5.699], [0.322, 10.137, 7.194], [8.698, 7.32, 13.533], [5.394, 10.409, 12.517], [6.736, 7.377, 5.316], [2.948, 6.254, 11.115], [4.384, 8.617, 5.278], [4.37, 9.854, 7.824], [3.38, 7.632, 13.316], [9.823, 3.49, 10.474], [8.805, 4.371, 11.398], [8.979, 3.137, 5.853], [3.011, 4.969, 13.441], [10.008, 3.449, 8.888], [4.977, 4.718, 11.812], [9.388, 5.921, 11.339], [3.74, 2.991, 23.303], [1.943, 6.756, 20.678], [8.983, 1.58, 22.818], [3.742, 1.619, 24.778], [1.992, 4.109, 23.001], [1.736, 10.448, 19.372], [0.241, 2.995, 23.299], [7.211, 2.818, 21.158], [5.479, 1.41, 20.674], [3.543, 5.483, 20.588], [5.488, 1.581, 22.817], [3.737, 6.879, 24.748], [2.302, 2.609, 19.025], [0.267, 8.048, 21.147], [5.519, 0.034, 19.122], [1.995, 9.366, 22.989], [5.472, 6.649, 20.624], [9.404, 5.116, 15.736], [7.24, 4.44, 24.822], [2.939, 4.987, 17.727], [3.736, 4.437, 24.823], [0.243, 8.249, 23.269], [5.488, 5.587, 24.387], [8.988, 4.106, 23.007], [8.307, 5.145, 18.081], [3.746, 9.675, 24.807], [8.993, 0.325, 24.395], [0.23, 8.944, 18.741], [5.488, 4.107, 23.011], [0.242, 4.439, 24.816], [7.243, 8.246, 23.274], [3.808, 4.035, 19.177], [0.239, 6.879, 24.741], [5.486, 6.834, 22.795], [3.782, 2.782, 21.144], [9.102, 6.684, 20.673], [5.497, 9.364, 22.992], [1.992, 6.839, 22.791], [0.288, 5.724, 20.006], [5.536, 5.281, 19.03], [7.237, 1.621, 24.779], [0.244, 9.677, 24.807], [0.242, 1.62, 24.768], [8.89, 1.525, 20.747], [3.744, 8.247, 23.271], [7.237, 6.879, 24.75], [7.164, 4.049, 19.345], [3.757, 7.988, 21.109], [0.24, 2.338, 21.145], [8.518, 2.478, 18.984], [8.984, 6.836, 22.792], [7.247, 9.676, 24.813], [7.424, 5.485, 20.729], [7.708, 9.87, 17.627], [7.239, 0.256, 20.913], [1.992, 5.587, 24.38], [8.882, 8.015, 19.256], [7.237, 2.993, 23.304], [9.486, 0.056, 19.526], [7.206, 9.285, 19.501], [8.99, 5.587, 24.382], [5.482, 8.034, 19.144], [7.155, 7.96, 21.163], [5.495, 0.325, 24.396], [1.996, 1.583, 22.816], [9.151, 1.094, 17.597], [8.992, 9.364, 22.99], [1.995, 0.325, 24.393], [2.082, 7.889, 19.022], [2.099, 1.517, 20.675], [3.692, 9.373, 19.33], [3.762, 0.258, 20.853], [4.848, 3.772, 15.061], [4.377, 6.175, 15.246], [10.318, 1.678, 12.999], [8.791, 8.654, 15.64], [10.44, 7.646, 17.225], [5.157, 6.735, 17.242], [1.26, 8.878, 13.64], [0.458, 7.253, 10.246], [6.558, 9.693, 14.777], [5.521, 2.739, 19.079], [0.745, 5.584, 17.279], [1.623, 6.537, 15.046], [6.007, 7.464, 14.141], [10.347, 5.747, 13.781], [9.028, 2.832, 14.774], [7.803, 0.957, 13.135], [3.621, 9.941, 17.395], [0.063, 10.184, 17.117], [7.881, 1.456, 16.175], [1.236, 1.935, 11.252], [5.675, 0.591, 16.733], [2.054, 1.257, 17.128], [3.981, 2.331, 16.511], [10.467, 2.358, 16.708]]}, "structure_after_r2SCAN": {"cell_angstrom": [10.5, 10.5, 30.0], "elements": "Si O Si Si Si O O Si O O Si O O O O O Si O Si O O O O Si O Si Si O O O O Si O O O Si Si Si O O O Si Si Si Si O Si O O O O O O Si O O Si O O O O O O O O O Si O O Si O O Hf Hf O O O O Hf O Hf O O O O O O O Hf O O O O Hf Hf O O O Hf Hf O O Hf Hf O O O Hf O O O O O O O Hf Hf O Hf O O O O O O O O Hf O Hf O Hf Hf O O Hf O Hf O Hf O Hf Hf O La O O La O Na Na Na O O La O Na Na La O O O O Na La La O O", "tags": "000101000001100001110101011000110100001110110110101011000011010011101011212221211122111211212222122122212211221122212211112211121211211221221111111111111111111111111111", "positions_angstrom": [[4.517, 4.554, 6.168], [3.075, 4.313, 6.861], [4.161, 9.939, 6.185], [7.881, 5.381, 16.365], [8.043, 7.101, 6.25], [4.297, 0.499, 10.198], [4.951, 3.144, 5.511], [3.866, 0.668, 8.666], [1.1, 3.578, 8.528], [8.564, 9.489, 8.616], [5.426, 1.963, 6.528], [9.152, 0.139, 11.068], [8.666, 4.087, 12.911], [9.339, 2.092, 8.256], [1.422, 2.11, 6.42], [8.844, 5.83, 5.654], [1.598, 0.598, 7.001], [8.62, 8.175, 10.854], [5.187, 9.868, 10.978], [6.896, 4.245, 15.708], [9.036, 8.365, 6.312], [7.334, 4.328, 10.628], [6.899, 2.22, 7.094], [8.373, 7.064, 12.008], [2.257, 0.732, 8.479], [6.156, 5.39, 10.982], [8.24, 9.604, 10.21], [7.51, 6.721, 7.748], [4.508, 1.939, 7.882], [8.569, 0.456, 6.359], [6.642, 9.818, 10.269], [3.068, 7.763, 11.618], [5.689, 4.797, 7.274], [5.606, 1.574, 14.383], [2.621, 10.382, 5.965], [6.006, 6.187, 8.047], [9.541, 4.578, 6.369], [8.461, 1.982, 6.875], [6.808, 6.558, 11.918], [5.676, 6.056, 9.596], [1.72, 8.552, 11.421], [9.264, 9.726, 7.149], [3.272, 4.764, 11.726], [3.006, 6.336, 14.297], [1.624, 3.633, 6.975], [4.404, 8.454, 10.958], [9.323, 0.43, 12.723], [5.227, 0.574, 5.713], [7.279, 6.866, 16.159], [0.638, 4.596, 6.11], [2.639, 3.495, 11.125], [5.017, 7.252, 7.326], [9.749, 9.759, 13.728], [6.353, 0.329, 13.708], [9.304, 4.631, 8.003], [4.519, 5.859, 5.177], [5.155, 7.275, 5.699], [0.322, 10.137, 7.194], [8.701, 7.331, 13.516], [5.398, 10.289, 12.503], [6.736, 7.377, 5.316], [2.914, 6.225, 11.037], [4.384, 8.617, 5.278], [4.37, 9.854, 7.824], [3.367, 7.578, 13.249], [9.812, 3.487, 10.469], [8.781, 4.364, 11.383], [8.979, 3.137, 5.853], [2.911, 4.943, 13.357], [10.008, 3.449, 8.888], [4.951, 4.73, 11.81], [9.371, 5.91, 11.32], [3.69, 2.999, 23.343], [1.893, 6.781, 20.708], [8.933, 1.588, 22.858], [3.692, 1.627, 24.817], [1.943, 4.117, 23.041], [1.691, 10.467, 19.41], [0.191, 3.002, 23.338], [7.155, 2.836, 21.197], [5.432, 1.431, 20.708], [3.48, 5.503, 20.668], [5.439, 1.588, 22.857], [3.688, 6.886, 24.788], [2.283, 2.602, 19.05], [0.227, 8.063, 21.195], [5.467, 0.053, 19.161], [1.945, 9.373, 23.029], [5.418, 6.68, 20.657], [9.369, 5.134, 15.694], [7.191, 4.447, 24.862], [2.843, 5.049, 17.847], [3.687, 4.444, 24.863], [0.194, 8.257, 23.309], [5.439, 5.595, 24.427], [8.939, 4.114, 23.046], [8.129, 5.052, 17.962], [3.696, 9.683, 24.847], [8.943, 0.332, 24.435], [0.183, 8.971, 18.772], [5.438, 4.115, 23.051], [0.193, 4.447, 24.856], [7.193, 8.253, 23.313], [3.745, 4.067, 19.254], [0.19, 6.887, 24.781], [5.436, 6.842, 22.835], [3.729, 2.802, 21.182], [9.061, 6.729, 20.72], [5.448, 9.371, 23.032], [1.943, 6.846, 22.831], [0.226, 5.772, 20.006], [5.463, 5.298, 19.101], [7.188, 1.629, 24.818], [0.195, 9.684, 24.847], [0.192, 1.628, 24.808], [8.844, 1.544, 20.779], [3.695, 8.254, 23.311], [7.188, 6.887, 24.79], [7.101, 4.06, 19.372], [3.707, 8.013, 21.141], [0.194, 2.364, 21.184], [8.457, 2.487, 19.019], [8.935, 6.843, 22.832], [7.197, 9.684, 24.852], [7.419, 5.511, 20.717], [7.666, 9.898, 17.666], [7.195, 0.275, 20.939], [1.942, 5.595, 24.42], [8.836, 8.048, 19.299], [7.188, 3.0, 23.344], [9.466, 0.088, 19.569], [7.143, 9.304, 19.531], [8.94, 5.594, 24.422], [5.428, 8.041, 19.164], [7.099, 7.981, 21.196], [5.446, 0.332, 24.436], [1.946, 1.59, 22.856], [9.102, 1.127, 17.622], [8.943, 9.372, 23.03], [1.946, 0.333, 24.433], [2.033, 7.921, 19.063], [2.049, 1.533, 20.706], [3.637, 9.401, 19.368], [3.714, 0.282, 20.894], [4.802, 3.7, 14.88], [4.315, 6.091, 15.19], [10.264, 1.696, 12.97], [8.746, 8.664, 15.664], [10.382, 7.665, 17.258], [5.027, 6.685, 17.247], [1.215, 8.762, 13.617], [0.42, 7.262, 10.207], [6.536, 9.639, 14.797], [5.464, 2.758, 19.104], [0.668, 5.592, 17.305], [1.583, 6.545, 14.992], [6.004, 7.384, 14.185], [10.312, 5.74, 13.758], [8.993, 2.826, 14.769], [7.775, 0.884, 13.128], [3.574, 9.966, 17.429], [0.017, 10.216, 17.156], [7.852, 1.454, 16.174], [1.208, 1.93, 11.264], [5.62, 0.584, 16.742], [2.005, 1.272, 17.136], [3.938, 2.331, 16.429], [10.414, 2.394, 16.734]]}, "run_times": ["melt and quench of 2 cells with the learned potential PET-MAD, 64 runs (168 atoms): 3,001 to 10,819 s each on 4 vCPUs (AMD EPYC, Intel Xeon).", "r²SCAN relaxation, 126 runs (168 atoms): 140 to 1,086 s each on 16 vCPUs (AMD EPYC, Intel Xeon).", "HSE06 single point, 4 runs (168 atoms): 629 to 934 s each on 16 vCPUs (AMD EPYC, Intel Xeon)."]}